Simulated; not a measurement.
{"reaction": "Al(NEtMe)3 → AlH(NEtMe)2 + MeN=CHMe", "what": "β-Hydride elimination from NEtMe in tris(ethylmethylamido)aluminium, in the gas", "ligands": {"NEtMe": "ethylmethylamido"}, "about": "Each species is calculated as one uncharged molecule in vacuum, in its lowest form found, whatever its form in a real solid, liquid or vapour. Molecules are chosen to fill series, and some have never been made.", "series": ["β-Hydride elimination from NEtMe in M(NEtMe)3, in the gas", "β-Hydride elimination from X in AlX3, in the gas", "β-Hydride elimination from NEtMe in Al(NEtMe)Z2, in the gas"], "method": {"program": "The DFT code, in Gaussian basis sets, with all electrons and scalar relativity (X2C).", "structures": "Shapes, conformers and spins were searched with the learned potential OrbMol-v2. The lowest few of each spin were then relaxed in PBE0-D3(BJ), which also gave the harmonic vibrations. That used x2c-TZVPPall on C and H, and the energies' basis on other atoms.", "energies": "Single points on those structures, each with a search for lower electronic states, in x2c-TZVPPall (quadruple zeta from K on) with added diffuse functions, and with no counterpoise correction. Open shells are unrestricted, and so is a singlet where that lowers it. Each species has the spin that is lowest in ωB97M-V, which is the main method. ωB97M(2) is a double hybrid.", "CCSD(T)": "On restricted Hartree–Fock orbitals, in x2c-TZVPPall, plus MP2's change on going to x2c-QZVPPall with added diffuse functions. Hf to Hg instead have cc-pwCVTZ-PP and cc-pwCVQZ-PP, with core potentials. The valence is correlated, with any shells just under it, and the rest is frozen. It isn't extrapolated to a complete basis.", "thermal_terms": "An ideal gas at 1 bar, of rigid rotors with PBE0-D3(BJ)'s unscaled harmonic vibrations. The entropy of modes under about 100 cm⁻¹ is damped by Grimme's formula. Only one conformer counts, so entropies and free energies of floppy molecules are rough. All the methods share these terms, and the spin–orbit shift.", "charges_and_bond_orders": "Intrinsic charges and spin populations come from the DFT code's own form of intrinsic atomic orbitals, and bond orders are Wiberg–Mayer indices in similar orbitals.", "spin_orbit_coupling": "Only degenerate radicals' first-order lowering is counted, from their PBE0 orbitals, or for a free atom from the DFT code's built-in PBE atom."}, "check_against_measurements": "This kind of step is unchecked, as the check had no such case. On 16 measured enthalpies of reductive elimination (of H2, CH4, SiH4 or a halogen, mostly from groups 13 and 14), ωB97M-V is off by a mean of 11 kJ/mol (3.7%), and passes the marks that were set beforehand.", "check_of_the_search": "Of 139 random reactions that were searched again, with 2.5 times the effort and other random starts, 0 of 263 species and 2 of 32 saddles came out over 4 kJ/mol lower. The largest fall in a barrier was 41 kJ/mol (13%). The reaction enthalpies moved by a mean of 0.1 kJ/mol (0.04%). That leaves out 1 whose repeat hadn't ended.", "products_less_reactants": {"enthalpy_at_298_K_kJ_per_mol": {"ωB97M-V": 144.3, "PBE0-D3(BJ)": 149.5, "r²SCAN-D4": 144.4, "ωB97M(2)": 142.2, "CCSD(T)": 143.3}, "agreement": "The 5 values agree on its sign. They span 7 kJ/mol, or 5% of ωB97M-V's.", "its_parts_kJ_per_mol": {"ωB97M-V electronic energy": 163.5, "spin–orbit shift": 0.0, "PBE0-D3(BJ) zero-point energy": -20.0, "heating to 298 K": 0.8}, "PBE0-D3(BJ)_entropy_at_298_K_J_per_mol_K": 178, "ωB97M-V_Gibbs_energy_at_1_bar_kJ_per_mol": {"298 K": 91, "500 K": 53, "700 K": 15}, "D3(BJ)_dispersion's_part_of_PBE0's_value_kJ_per_mol": 19.3}, "barrier": {"path": "One step, in the reactant's spin, in which a hydrogen moves from the ligand's β carbon to the centre, through a four-membered ring. No other mechanism was searched, and one may be faster.", "search": "It's the lowest found in 48 tries with the learned potential OrbMol-v2, refined in PBE0-D3(BJ). Only the potential's own saddle, which lies close by, was followed downhill to both sides.", "check_against_measurements": "This reaction counts as unchecked, as the check had too few cases like it. A check on 9 measured activation energies (of β-hydride elimination from alkyls of B, Al and Ga, and of the decay of SiH4, Si2H6 and GeH4) missed its marks, as only 5 gave a saddle in PBE0. With ωB97M-V added for such saddles, 9 of the same cases give one, and ωB97M-V is off by a mean of 10 kJ/mol (6.3%), and most on Si2H6, whose saddle lies under its products. Its changes between like molecules are 83% off, and too few are clear for a verdict.", "from_the_separate_reactants_to_the_saddle_without_tunnelling": {"enthalpy_at_298_K_kJ_per_mol": {"ωB97M-V": 153.5, "PBE0-D3(BJ)": 146.5, "r²SCAN-D4": 136.3, "ωB97M(2)": 160.2, "CCSD(T)": 162.8}, "agreement": "The 5 values agree on its sign. They span 26 kJ/mol, or 17% of ωB97M-V's.", "its_parts_kJ_per_mol": {"ωB97M-V electronic energy": 171.3, "spin–orbit shift": 0.0, "PBE0-D3(BJ) zero-point energy": -17.0, "heating to 298 K": -0.8}, "PBE0-D3(BJ)_entropy_at_298_K_J_per_mol_K": -8, "ωB97M-V_Gibbs_energy_at_1_bar_kJ_per_mol": {"298 K": 156, "500 K": 158, "700 K": 159}, "D3(BJ)_dispersion's_part_of_PBE0's_value_kJ_per_mol": -6.5}, "saddle_in_PBE0-D3(BJ)": {"imaginary_wavenumber_cm⁻¹": 575, "breaking": [{"bond": "C–H", "length_Å": 1.736, "order": 0.27}, {"bond": "Al–N", "length_Å": 1.96, "order": 0.45}], "forming": [{"bond": "Al–H", "length_Å": 1.719, "order": 0.48}], "moving_hydrogen's_intrinsic_charge_e": -0.2, "centre's_intrinsic_charge_e": 1.06, "atoms_Å": "Al 0.000 0.000 0.000; C -2.406 -1.901 -1.769; C -1.495 -1.580 -0.632; N -1.777 -0.743 0.363; C -2.896 0.163 0.178; H -1.874 -2.454 -2.540; H -2.847 -1.007 -2.207; H -3.217 -2.529 -1.389; H -0.215 -0.799 -1.507; H -0.772 -2.353 -0.378; H -2.994 0.782 1.069; H -3.833 -0.384 0.043; H -2.764 0.837 -0.678; C 3.020 -0.130 -0.395; C 2.607 -0.688 0.953; N 1.179 -0.800 1.090; C 0.798 -1.398 2.341; H 2.608 0.872 -0.547; H 4.106 -0.059 -0.473; H 2.665 -0.771 -1.206; H 3.075 -1.676 1.092; H 3.027 -0.050 1.751; H 1.231 -2.403 2.460; H -0.288 -1.495 2.409; H 1.133 -0.805 3.208; C -0.134 2.279 2.003; C -0.319 2.775 0.583; N -0.099 1.749 -0.404; C -0.235 2.252 -1.744; H -0.828 1.465 2.238; H -0.321 3.081 2.719; H 0.880 1.906 2.161; H -1.333 3.202 0.480; H 0.370 3.617 0.406; H 0.460 3.083 -1.936; H -1.249 2.636 -1.952; H -0.028 1.468 -2.475"}}, "rates": {"method": "Transition-state theory for this one path, with no tunnelling or recrossing. It's capped where the step or its reverse would outrun the collisions of hard spheres 5 Å across. It's the forward rate alone, in the high-pressure limit, so a small molecule at a reactor's pressure can be far slower, and a surface far faster. The rates aren't checked against measurements, and an error of 10 kJ/mol changes one 8-fold at 300 °C. The methods share their entropies, whose error can be tenfold too, and isn't in the spread.", "200 °C": {"log10_of_the_rate_per_s": {"ωB97M-V": -4.4, "PBE0-D3(BJ)": -3.6, "r²SCAN-D4": -2.5, "ωB97M(2)": -5.1, "CCSD(T)": -5.4}, "spread_across_methods_in_powers_of_ten": 2.9, "in_ωB97M-V": {"set_by": "the saddle", "ΔH_kJ_per_mol": 153, "log10_of_the_prefactor_of_exp(−ΔH/RT)_per_s": 12.5}}, "300 °C": {"log10_of_the_rate_per_s": {"ωB97M-V": -1.3, "PBE0-D3(BJ)": -0.7, "r²SCAN-D4": 0.2, "ωB97M(2)": -2.0, "CCSD(T)": -2.2}, "spread_across_methods_in_powers_of_ten": 2.4, "in_ωB97M-V": {"set_by": "the saddle", "ΔH_kJ_per_mol": 153, "log10_of_the_prefactor_of_exp(−ΔH/RT)_per_s": 12.6}}, "400 °C": {"log10_of_the_rate_per_s": {"ωB97M-V": 0.8, "PBE0-D3(BJ)": 1.3, "r²SCAN-D4": 2.1, "ωB97M(2)": 0.3, "CCSD(T)": 0.1}, "spread_across_methods_in_powers_of_ten": 2.1, "in_ωB97M-V": {"set_by": "the saddle", "ΔH_kJ_per_mol": 153, "log10_of_the_prefactor_of_exp(−ΔH/RT)_per_s": 12.7}}}, "species": [{"species": "Al(NEtMe)3", "name": "tris(ethylmethylamido)aluminium", "formula": "C9H24AlN3", "spin": "singlet", "starts_relaxed": {"by the learned potential": 48, "by DFT, until clearly higher": 2}, "in_PBE0-D3(BJ)": {"bonds_to_the_centre": [{"ligand": "NEtMe", "count": 3, "distances_Å": {"Al–N": 1.78}, "bond_order": 0.85, "relaxed_force_constant_N_per_m": 369, "ligand's_intrinsic_charge_e": -0.39}], "angles_degrees": {"N–Al–N": [119, 120, 121]}, "centre's_charge_e": {"intrinsic": 1.17, "Bader": 2.43}, "dipole_moment_D": 0.04, "highest_filled_level_eV": -5.9, "orbital_gap_eV": 5.63, "zero_point_energy_kJ_per_mol": 873.5, "entropy_at_298_K_J_per_mol_K": 578, "strongest_harmonic_infrared_bands_[cm⁻¹,km/mol]": [[1044, 327], [1230, 206], [2961, 243], [2973, 302], [3121, 128]], "atoms_Å": "Al 0.000 0.000 0.000; C -3.598 -1.353 0.358; C -2.723 -0.556 -0.600; N -1.341 -0.981 -0.639; C -1.148 -2.278 -1.240; H -4.620 -0.969 0.355; H -3.210 -1.286 1.377; H -3.642 -2.408 0.084; H -2.758 0.497 -0.307; H -3.159 -0.610 -1.610; H -0.084 -2.503 -1.334; H -1.583 -2.317 -2.249; H -1.600 -3.095 -0.662; C 3.287 0.055 2.126; C 2.741 -0.226 0.734; N 1.418 -0.810 0.706; C 1.367 -2.152 1.233; H 3.401 -0.861 2.709; H 4.270 0.528 2.063; H 2.621 0.722 2.678; H 2.720 0.710 0.167; H 3.448 -0.885 0.205; H 2.064 -2.821 0.706; H 0.363 -2.567 1.122; H 1.616 -2.199 2.300; C 1.643 3.552 0.269; C 0.568 2.652 0.864; N -0.085 1.775 -0.083; C -0.887 2.471 -1.060; H 2.418 2.960 -0.222; H 2.114 4.151 1.051; H 1.230 4.242 -0.468; H 1.018 2.040 1.652; H -0.184 3.285 1.362; H -0.291 3.121 -1.712; H -1.651 3.103 -0.582; H -1.404 1.760 -1.707"}}, {"species": "AlH(NEtMe)2", "name": "bis(ethylmethylamido)hydridoaluminium", "formula": "C6H17AlN2", "spin": "singlet", "starts_relaxed": {"by the learned potential": 36, "by DFT, until clearly higher": 3}, "in_PBE0-D3(BJ)": {"bonds_to_the_centre": [{"ligand": "H", "count": 1, "distances_Å": {"Al–H": 1.58}, "bond_order": 0.91, "relaxed_force_constant_N_per_m": 214, "ligand's_intrinsic_charge_e": -0.23}, {"ligand": "NEtMe", "count": 2, "distances_Å": {"Al–N": 1.777}, "bond_order": 0.9, "relaxed_force_constant_N_per_m": 375, "ligand's_intrinsic_charge_e": -0.38}], "angles_degrees": {"H–Al–N": [118], "N–Al–N": [123]}, "centre's_charge_e": {"intrinsic": 0.99, "Bader": 2.35}, "dipole_moment_D": 0.94, "highest_filled_level_eV": -5.96, "orbital_gap_eV": 5.73, "zero_point_energy_kJ_per_mol": 600.6, "entropy_at_298_K_J_per_mol_K": 461, "strongest_harmonic_infrared_bands_[cm⁻¹,km/mol]": [[725, 169], [1040, 194], [1224, 161], [1933, 162], [2980, 340]], "atoms_Å": "Al 0.000 0.000 0.000; H -1.470 0.072 -0.575; C 2.731 2.134 1.720; C 2.368 1.603 0.341; N 0.947 1.501 0.090; C 0.306 2.779 -0.116; H 3.815 2.187 1.841; H 2.329 1.484 2.501; H 2.331 3.136 1.882; H 2.823 2.252 -0.423; H 2.825 0.618 0.207; H 0.791 3.342 -0.926; H -0.742 2.640 -0.395; H 0.320 3.415 0.778; C 2.981 -2.409 0.524; C 1.823 -1.807 1.307; N 0.626 -1.578 0.529; C -0.089 -2.790 0.202; H 2.716 -3.378 0.098; H 3.849 -2.557 1.169; H 3.273 -1.751 -0.298; H 1.582 -2.468 2.153; H 2.147 -0.861 1.750; H -0.333 -3.364 1.107; H 0.475 -3.454 -0.465; H -1.030 -2.554 -0.301"}}, {"species": "MeN=CHMe", "name": "N-methylethanimine", "formula": "C3H7N", "smiles": "CC=NC", "spin": "singlet"}], "run_times": ["search over shapes, conformers and spins, with the learned potential OrbMol-v2, 3 runs (11 to 37 atoms): 27 to 404 s each on 4 vCPUs (AMD EPYC).", "PBE0-D3(BJ) relaxations and vibrations, in the DFT code (37 atoms): 279 s on 16 vCPUs (AMD EPYC).", "single points in four functionals, with PBE0's charges and bond orders, in the DFT code, 2 runs (37 atoms): 208 to 249 s each on 16 vCPUs (AMD EPYC).", "PBE0-D3(BJ) relaxations and vibrations, in the DFT code (26 atoms): 275 s on 8 vCPUs (AMD EPYC).", "single points in four functionals, with PBE0's charges and bond orders, in the DFT code (26 atoms): 155 s on 8 vCPUs (AMD EPYC).", "PBE0-D3(BJ) relaxations and vibrations, in the DFT code (11 atoms): 15 s on 4 vCPUs (AMD EPYC).", "single points in four functionals, with PBE0's charges and bond orders, in the DFT code (11 atoms): 34 s on 4 vCPUs (AMD EPYC).", "CCSD(T) in a triple-zeta basis, and MP2 in a quadruple-zeta one, in the DFT code, 2 runs (37 atoms): 57 to 68 s each on one H200.", "CCSD(T) in a triple-zeta basis, and MP2 in a quadruple-zeta one, in the DFT code (26 atoms): 604 s on 32 vCPUs (AMD EPYC).", "CCSD(T) in a triple-zeta basis, and MP2 in a quadruple-zeta one, in the DFT code (11 atoms): 12 s on 8 vCPUs (AMD EPYC).", "search for the saddle point, with the learned potential OrbMol-v2 (37 atoms): 1,855 s on 4 vCPUs (AMD EPYC).", "PBE0-D3(BJ) saddle search and vibrations, in the DFT code (37 atoms): 275 s on 16 vCPUs (AMD EPYC)."]}